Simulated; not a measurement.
{"formula": "La2Pd4AuAs3", "space_group": "P-4m2", "property": "orbital make-up of the electronic states", "method": {"name": "r²SCAN, with Löwdin's projections of the states", "program": "our DFT code", "known_error": "In our tests on 61 crystals, our DFT code and VASP agreed within 0.05 eV on a centre and 1 point on a share nine times in ten, but another choice of orbitals often changes a share by 10 to 60% of itself, and typically moves a centre by 0.1 eV, or by 0.3 for an early metal's d and 0.7 for a metal's p."}, "notes": ["Our DFT code projects the states on free atoms' orbitals, made orthogonal by Löwdin's method, and our own script averages over energy, so counts and shares are approximate.", "A shell's centre is the mean energy of the middle 80% of its filled states, over all its element's atoms, and its marks are the means around their 10% and 90% points. Its count includes its share of the bonds, so a formally empty shell has one too.", "Energies are from the Fermi level, and states are counted down to −12 eV, or −17 for La 5d, As 4s and As 4p. A shell may have gaps between its marks, so its centre is a mean and needn't be a level. Weight in a distant band can pull a mark far out, and the centre too.", "Densities of states are of both spins, and are converged to about 5%, except beside narrow peaks and in dips. Those at the Fermi level are averaged over about 0.1 eV, so beside a steep edge they take in its tail.", "The rest of the states lies in shells that aren't named, such as most elements' outer s, or in no orbital, as between the atoms. Most metals' empty p shells aren't projected on, so their neighbours' counts and shares take in part of that weight.", "The d shell of La is wide enough to take in part of the neighbours' states, so its weight in the filled states and at the Fermi level can be too high.", "The f shell of La is empty in the free atom, so its count is mixed in from other states, and its weight in the filled states and at the Fermi level depends much on the projection.", "These states are calculated without spin–orbit coupling, which would split Au 5d."], "structure": {"cell": {"a": 4.409, "c": 10.277}, "sites": [["La", "2g", 0, 0.5, 0.2459], ["Pd", "1a", 0, 0, 0], ["Pd", "1b", 0.5, 0.5, 0], ["Pd", "2g", 0, 0.5, 0.6371], ["Au", "1c", 0.5, 0.5, 0.5], ["As", "1d", 0, 0, 0.5], ["As", "2g", 0, 0.5, 0.8722]], "relaxed_in": "r²SCAN", "starting_structure": "a calculated one from the Alexandria database"}, "values": {"filled_shells": {"La 5d": {"electrons_per_atom": 2.0, "centre_eV": -2.68, "lower_mark_eV": null, "upper_mark_eV": -0.4}, "La 4f": {"electrons_per_atom": 0.2, "centre_eV": -1.98, "lower_mark_eV": -5.1, "upper_mark_eV": -0.2}, "Pd 4d": {"electrons_per_atom": 9.3, "centre_eV": -3.31, "lower_mark_eV": -5.2, "upper_mark_eV": -1.5}, "Au 5d": {"electrons_per_atom": 9.7, "centre_eV": -4.59, "lower_mark_eV": -5.7, "upper_mark_eV": -2.1}, "As 4s": {"electrons_per_atom": 1.6, "centre_eV": -11.54, "lower_mark_eV": -12.0, "upper_mark_eV": -6.2}, "As 4p": {"electrons_per_atom": 3.6, "centre_eV": -3.68, "lower_mark_eV": -5.8, "upper_mark_eV": -0.6}}, "states_at_the_fermi_level_per_eV_per_atom": 0.46, "mean_states_per_eV_per_atom_in_ranges_from_the_fermi_level": {"−1.5 to 0 eV": 0.61, "−0.3 to 0 eV": 0.58, "0 to 0.3 eV": 0.35, "0 to 1.5 eV": 0.38}, "shares_at_the_fermi_level_percent": {"Pd 4d": 30, "As 4p": 30, "La 5d": 20, "La 4f": 4, "As 4s": 4, "Au 5d": 2, "the rest": 10}, "states_at_the_fermi_level_per_eV_per_atom_of_its_element": {"La 5d": 0.46, "La 4f": 0.1, "Pd 4d": 0.35, "Au 5d": 0.09, "As 4s": 0.055, "As 4p": 0.46}}, "ground_state": {"method": "r²SCAN", "program": "our DFT code", "energy_above_hull_meV_per_atom": 61, "magnetic_order": "none"}, "notes_on_the_results": {"notes": ["Part of La 5d lies far down, among the s bands, which pull its lower mark down to −7.7 eV, so that isn't given as a value.", "Within 1.5 eV of the Fermi level the density of states, per eV and atom and averaged over about 0.1 eV, is highest (0.77) at −0.85 eV. Within 1.5 eV of the Fermi level it is lowest (0.31) at +1.40 eV."]}, "run_times": {"this_property": ["Our DFT code, r²SCAN single point with density of states (10 atoms, 256 k-points, 1,575-point k-mesh for the density of states): 32 s on 16 vCPUs (AMD EPYC)."]}}